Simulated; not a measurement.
{"material": "amorphous SrTiO₃", "defect": "In in place of Ti", "method": "These results are calculated by density functional theory, in the hybrid HSE06 unless a key names another functional. The film is modelled by 6 periodic cells, with no surface, which were chosen from 8 for a low energy and a wide gap. First the learned potential PET-MAD-S 1.6 quenched them from the melt at about 60 K/ps, with springs to keep hot anions from pairing. r²SCAN then aged each by keeping whichever of over 100 local disturbances lowered it, and r²SCAN+rVV10 relaxed it to zero stress. Plain r²SCAN then relaxed its atoms once more. Each site is a random Ti atom of a cell. The film only relaxes about the defect, and isn't melted or annealed with it, so an impurity that was there during growth may be bonded otherwise. Our plane-wave PAW DFT code relaxed each charge at fixed volume and spin, first in r²SCAN (500 eV) from distorted starts and from the neighbouring charges' structures, and then in HSE06 (450 eV) from the best of those, at Γ. Spin–orbit coupling and zero-point motion are left out. Charged cells have Kumagai and Oba's correction, and vertical levels that of Gake et al., both in our own code, with the film's dielectric constants from perturbation theory in r²SCAN, at Γ in one to three of its cells.", "known_error": "In our tests, mostly on vacancies, H and main-group guests in oxides and nitrides, a site's thermodynamic level in HSE06 moved by 0.05 eV in VASP at the same structures (root mean square), by 0.2 in a cell four times as large, and by 0.2 with 60% more starts, which moved a mean of six sites by 0.1. Most hardly moved, and a few by 1 eV or more. Those starts moved HSE06's vertical levels by 0.4 eV, and formation energies in both HSE06 and r²SCAN by 0.2, apart from two sites in Si₃N₄. Where we compared them, HSE06's gaps of such cells lay from about 1.5 eV under measured ones (SiO₂ and AlN) to about 1 over (Nb₂O₅), so whether a level near an edge is in a real film's gap isn't settled.", "check_against_measurements": "In HSE06, eleven vertical levels in amorphous oxides were 0.9 eV from measured absorption, photoemission and detrapping energies (root mean square), which misses our bar of 0.6, though an absorption also has the attraction that these leave out. The error in a change was 1.2 eV, against 2.1 for predicting none. HSE06's thermodynamic levels in two silicate glasses failed against redox potentials in melts: under 80% of pairs were in order, and changes were worse than predicting none. A melt compensates each charge and these cells don't, and the errors follow the defect's charge, by about 1 eV for each unit.", "definitions": "A level is the Fermi level at which two relaxed charges are equal in energy, whatever barrier lies between them. A vertical level keeps the atoms of its first charge, and has no attraction between electron and hole. Each method's edges are its own highest filled and lowest empty levels of the same cell with nothing added. They can be tail states, and they and the film's own traps can lie on the miscoordinated atoms that a fast quench leaves. U is the level at which a charge gains an electron less that at which it loses one. It is given only at sites where every carrier is on or beside the defect, and the spin on the In changes in both steps with no bond between anions made or broken, so its mean needn't be the difference of the mean levels. A carrier counts as spread if under about half of it lies in a sphere of 15 atoms' volume. So small a cell can't hold a shallow, hydrogen-like state. A state with no unpaired electron is spin-restricted. Each method has its own state of each charge, which is the lowest that it found, except that one with a spread carrier has to be 0.7 eV lower to count, and one with a carrier trapped elsewhere 0.5 eV. Charges that weren't tried can be lower, as the film itself can trap further carriers. A bond is any contact within 0.45 Å of the covalent radii's sum that no third atom bridges at over 80°. Formation energies have the Fermi level at the method's own valence edge, and exchange atoms with tetragonal In and ω-Ti. They leave out what the glass itself gained, where undoing the defect shows a gain. If the In held all the change, its formal valence would be the charge plus 4. An atom's spin or share is that in its Voronoi cell.", "charges_tried": ["0", "−1", "−2", "−3"], "site": "3 of 6", "place_angstrom": [2.29, 6.6, 8.41], "bonds_of_the_Ti_that_was_there_in_r2scan": "O at 1.78, O at 1.79, O at 1.80, O at 1.87 Å", "the_host_cells_atoms_by_number_of_bonds_in_r2scan": {"O": {"3": 5, "4": 50, "5": 7, "6": 1}, "Sr": {"6": 7, "7": 8, "8": 5, "9": 1}, "Ti": {"4": 3, "5": 11, "6": 7}}, "structure_before_relaxing_made_from_the_r2scan_host": {"lattice_angstrom": [[11.276, 0.061, 0.362], [0.058, 11.04, -0.125], [0.376, -0.13, 12.025]], "positions_angstrom": {"O1": [2.14, 9.88, 2.9], "O2": [3.63, 4.56, 11.23], "O3": [3.22, 4.97, 8.41], "O4": [2.1, 11.0, 0.43], "O5": [11.29, 9.67, 11.74], "O6": [5.73, 1.64, 10.66], "O7": [7.1, 1.14, 0.83], "O8": [6.98, 6.11, 3.68], "O9": [2.59, 9.4, 5.46], "O10": [4.28, 10.55, 9.58], "O11": [4.63, 5.08, 3.17], "O12": [5.54, 3.71, 0.81], "O13": [1.53, 6.75, 10.02], "O14": [5.35, 9.68, 12.7], "O15": [8.97, 7.04, 8.96], "O16": [0.37, 9.31, 8.55], "O17": [8.07, 4.92, 1.52], "O18": [10.39, 0.98, 8.86], "O19": [9.94, 7.05, 2.75], "O20": [-0.15, 11.78, 5.2], "O21": [0.63, 2.52, 0.6], "O22": [6.67, 8.73, 8.62], "O23": [0.37, 2.01, 3.26], "O24": [2.42, 8.28, 0.55], "O25": [10.29, 5.78, 11.93], "O26": [4.2, 2.72, 5.02], "O27": [6.93, 2.51, 6.36], "O28": [7.71, 4.92, 7.4], "O29": [10.54, 0.25, 1.98], "O30": [6.43, 3.23, 3.22], "O31": [10.13, 1.13, 11.49], "O32": [0.64, 5.27, 1.4], "O33": [10.93, 3.56, 9.68], "O34": [10.04, 6.41, 5.45], "O35": [6.11, 11.62, 7.82], "O36": [1.06, 6.45, 7.1], "O37": [7.2, 9.19, 2.48], "O38": [3.29, 2.39, 9.82], "O39": [5.06, 2.98, 8.04], "O40": [6.09, 7.84, 5.69], "O41": [0.86, 4.46, 4.18], "O42": [3.58, 0.94, 7.33], "O43": [8.44, 3.21, 11.34], "O44": [5.76, 6.49, 1.13], "O45": [10.09, 4.33, 3.09], "O46": [8.73, 1.11, 3.95], "O47": [5.36, 5.22, 5.94], "O48": [4.18, 8.35, 2.67], "O49": [6.08, 4.64, 9.6], "O50": [1.18, 0.4, 10.26], "O51": [10.3, 9.67, 4.11], "O52": [8.26, 2.51, 8.84], "O53": [4.23, 1.44, 2.59], "O54": [9.02, 9.31, 6.89], "O55": [5.28, 0.24, 5.3], "O56": [1.52, 2.73, 6.12], "O57": [1.11, 7.37, 3.73], "O58": [2.7, 3.57, 2.29], "O59": [9.91, 3.28, 6.23], "O60": [3.58, 7.83, 8.31], "O61": [3.52, 6.88, 4.87], "O62": [9.04, 9.82, 9.95], "O63": [7.53, 8.25, 11.92], "Sr64": [7.97, 4.18, 5.0], "Sr65": [3.69, 2.02, 12.33], "Sr66": [10.15, 5.21, 7.72], "Sr67": [8.67, 10.24, 0.58], "Sr68": [9.08, 2.47, 1.73], "Sr69": [6.44, 10.2, 10.55], "Sr70": [2.88, 4.71, 5.82], "Sr71": [5.87, 6.55, 7.92], "Sr72": [1.45, 1.84, 8.29], "Sr73": [8.78, 0.91, 6.92], "Sr74": [6.44, 11.49, 3.05], "Sr75": [0.22, 8.78, 1.76], "Sr76": [10.63, 7.65, 10.56], "Sr77": [1.16, 4.5, 11.0], "Sr78": [7.72, 5.71, 11.25], "Sr79": [2.66, 0.68, 4.68], "Sr80": [0.17, 8.72, 6.07], "Sr81": [8.3, 8.18, 4.55], "Sr82": [3.26, 5.99, 1.32], "Sr83": [2.47, 9.2, 10.27], "Sr84": [4.75, 9.56, 6.96], "Ti85": [6.33, 5.07, 2.27], "Ti86": [11.11, 6.03, 4.12], "Ti87": [11.38, 2.72, 5.44], "Ti88": [0.38, 0.63, 0.08], "Ti89": [5.36, 6.47, 4.74], "Ti90": [4.55, 3.09, 3.28], "Ti91": [6.87, 2.4, 11.86], "Ti92": [0.91, 3.57, 2.28], "Ti93": [6.06, 8.39, 1.34], "Ti94": [9.81, 5.61, 1.68], "Ti95": [2.75, 8.32, 4.05], "Ti96": [10.36, 0.39, 3.93], "Ti97": [4.26, 4.02, 9.63], "Ti98": [9.67, 2.36, 10.08], "Ti99": [4.56, 1.1, 8.98], "Ti100": [6.92, 3.5, 8.09], "Ti101": [8.45, 8.73, 8.5], "Ti102": [3.23, 9.59, 1.41], "Ti103": [5.26, 1.64, 6.4], "Ti104": [10.87, 10.64, 9.9], "In105": [2.29, 6.6, 8.41]}}, "gap_in_hse06_ev": 4.63, "gap_in_r2scan_ev": 3.29, "levels": [{"charges": "0/−1", "above_valence_edge_in_hse06_ev": 0.61, "below_conduction_edge_in_hse06_ev": 4.02, "above_valence_edge_in_r2scan_ev": -0.03, "notes_on_hse06": ["Here the spin changes on the atoms beside the In, and hardly on the In itself."]}, {"charges": "−1/−2", "above_valence_edge_in_hse06_ev": 4.6, "below_conduction_edge_in_hse06_ev": 0.03, "above_valence_edge_in_r2scan_ev": 3.7}, {"charges": "−2/−3", "above_valence_edge_in_hse06_ev": 3.47, "below_conduction_edge_in_hse06_ev": 1.16, "above_valence_edge_in_r2scan_ev": 2.63}, {"charges": "−1/−3", "above_valence_edge_in_hse06_ev": 4.03, "below_conduction_edge_in_hse06_ev": 0.6, "above_valence_edge_in_r2scan_ev": 3.16}], "vertical_levels": [{"from_charge": "0", "to_charge": "−1", "above_valence_edge_in_hse06_ev": 2.05, "below_conduction_edge_in_hse06_ev": 2.58}, {"from_charge": "−2", "to_charge": "−1", "above_valence_edge_in_hse06_ev": 3.14, "below_conduction_edge_in_hse06_ev": 1.49}, {"from_charge": "−3", "to_charge": "−2", "above_valence_edge_in_hse06_ev": 2.25, "below_conduction_edge_in_hse06_ev": 2.38}], "u_by_charge_in_hse06_ev": {"−2": -1.13}, "states_in_hse06": [{"charge": "0", "unpaired_electrons": 1, "carriers": "on or beside the defect", "lowest_of_the_charges_tried_at_fermi_levels": "below 0.61 eV", "formation_energy_in_r2scan_ev": 7.72, "bonds_of_the_added_In": "O at 1.97, O at 2.04, O at 2.08, O at 2.11 Å", "atoms_with_most_spin": [{"atom": "O60", "spin": 0.86, "from_the_added_atom_angstrom": 2.1, "bonds": "In at 2.08, Sr at 2.60, Sr at 2.67, Sr at 2.71 Å"}], "other_minima": [{"uncorrected_energy_over_this_in_hse06_ev": -0.47, "unpaired_electrons": 1, "carriers": "some trapped elsewhere in the film"}, {"uncorrected_energy_over_this_in_hse06_ev": 0.11, "unpaired_electrons": 1}, {"uncorrected_energy_over_this_in_hse06_ev": 0.28, "unpaired_electrons": 1}], "unpaired_electrons_tried_in_either_method": [1], "starts": {"HSE06": 4, "r²SCAN": 13}, "largest_force_ev_per_angstrom": 0.028, "relaxed_positions_of_atoms_that_moved_over_0.15_angstrom": {"O3": [3.44, 5.32, 8.37], "O9": [2.72, 9.47, 5.59], "O13": [1.23, 6.75, 10.03], "O14": [5.23, 9.5, 12.63], "O19": [9.68, 7.29, 2.19], "O24": [2.33, 8.23, 0.7], "O25": [10.23, 5.46, 11.92], "O34": [9.89, 6.29, 5.38], "O36": [0.87, 6.13, 6.63], "O43": [8.37, 3.08, 11.29], "O45": [10.16, 4.11, 2.88], "O46": [8.75, 1.28, 3.91], "O51": [10.17, 9.81, 4.11], "O52": [8.34, 2.64, 8.76], "O57": [1.0, 7.64, 4.07], "O60": [3.7, 7.95, 8.44], "O61": [3.41, 6.81, 4.96], "Sr64": [8.12, 4.18, 4.9], "Sr66": [9.97, 5.06, 7.93], "Sr68": [9.05, 2.51, 1.55], "Sr70": [3.1, 4.54, 6.01], "Sr75": [0.18, 8.77, 1.91], "Sr76": [10.4, 7.58, 10.92], "Sr78": [7.66, 5.57, 11.34], "Sr80": [0.09, 9.43, 5.96], "Sr81": [8.31, 8.11, 4.4], "Sr83": [2.43, 9.17, 10.44], "Sr84": [4.94, 9.66, 6.92], "Ti86": [11.6, 6.16, 5.21], "Ti95": [2.78, 8.36, 4.21], "Ti97": [4.26, 4.16, 9.56], "In105": [1.96, 6.82, 8.21]}}, {"charge": "−1", "unpaired_electrons": 0, "lowest_of_the_charges_tried_at_fermi_levels": "above 0.61 eV and below 4.03 eV", "formation_energy_in_r2scan_ev": 7.69, "correction_included_in_hse06_ev": 0.04, "bonds_of_the_added_In": "O at 1.98, O at 2.00, O at 2.09, O at 2.11 Å", "unpaired_electrons_tried_in_either_method": [0], "starts": {"HSE06": 3, "r²SCAN": 11}, "largest_force_ev_per_angstrom": 0.017, "relaxed_positions_of_atoms_that_moved_over_0.15_angstrom": {"O3": [2.88, 4.72, 8.44], "O13": [1.2, 6.81, 9.91], "O14": [5.26, 9.52, 12.62], "O19": [9.67, 7.27, 2.27], "O25": [10.21, 5.55, 11.92], "O34": [9.89, 6.28, 5.38], "O36": [0.9, 6.14, 6.58], "O45": [10.18, 4.12, 2.87], "O46": [8.75, 1.27, 3.88], "O47": [5.28, 5.3, 6.05], "O49": [6.01, 4.72, 9.49], "O51": [10.17, 9.78, 4.05], "O52": [8.3, 2.72, 8.76], "O56": [1.6, 2.53, 6.09], "O57": [1.0, 7.62, 4.0], "O60": [3.76, 7.82, 8.34], "Sr64": [8.17, 4.14, 4.88], "Sr66": [9.97, 5.13, 7.88], "Sr68": [9.1, 2.5, 1.54], "Sr70": [3.03, 4.48, 5.94], "Sr76": [10.41, 7.64, 10.82], "Sr77": [1.16, 4.62, 10.9], "Sr78": [7.63, 5.57, 11.35], "Sr80": [0.12, 9.42, 5.94], "Sr81": [8.31, 8.09, 4.43], "Ti86": [11.61, 6.15, 5.19], "In105": [2.15, 6.68, 8.16]}}, {"charge": "−2", "unpaired_electrons": 1, "carriers": "on or beside the defect", "formation_energy_in_r2scan_ev": 11.39, "correction_included_in_hse06_ev": 0.31, "bonds_of_the_added_In": "O at 2.06, O at 2.06, O at 2.23, O at 2.44 Å", "atoms_with_most_spin": [{"atom": "In105", "spin": 0.42}, {"atom": "O60", "spin": 0.16, "from_the_added_atom_angstrom": 2.1, "bonds": "In at 2.06, Sr at 2.44, Sr at 2.48, Sr at 2.58 Å"}], "unpaired_electrons_tried_in_either_method": [1], "starts": {"HSE06": 2, "r²SCAN": 17}, "largest_force_ev_per_angstrom": 0.04, "relaxed_positions_of_atoms_that_moved_over_0.15_angstrom": {"O3": [2.89, 4.76, 8.51], "O13": [1.31, 6.86, 9.98], "O14": [5.25, 9.54, 12.64], "O19": [9.67, 7.27, 2.23], "O22": [6.82, 8.86, 8.56], "O25": [10.22, 5.56, 11.89], "O34": [9.78, 6.22, 5.29], "O36": [0.76, 5.9, 6.42], "O45": [10.16, 4.11, 2.84], "O47": [5.27, 5.3, 6.08], "O51": [10.17, 9.75, 4.06], "O52": [8.3, 2.71, 8.77], "O56": [1.59, 2.53, 6.1], "O57": [1.0, 7.59, 4.03], "O60": [3.97, 7.83, 8.61], "Sr64": [8.16, 4.14, 4.89], "Sr66": [9.98, 5.11, 7.86], "Sr68": [9.11, 2.47, 1.55], "Sr70": [2.98, 4.54, 6.0], "Sr71": [6.03, 6.68, 7.95], "Sr76": [10.48, 7.63, 10.78], "Sr77": [1.2, 4.66, 10.86], "Sr78": [7.63, 5.59, 11.36], "Sr80": [0.15, 9.36, 5.97], "Sr81": [8.31, 8.08, 4.43], "Ti86": [11.52, 6.07, 5.1], "Ti101": [8.58, 8.81, 8.5], "In105": [2.22, 6.86, 8.13]}}, {"charge": "−3", "unpaired_electrons": 0, "carriers": "on or beside the defect", "lowest_of_the_charges_tried_at_fermi_levels": "above 4.03 eV", "formation_energy_in_r2scan_ev": 14.02, "correction_included_in_hse06_ev": 0.74, "bonds_of_the_added_In": "O at 2.09, O at 2.11, O at 2.28, Sr at 3.67 Å", "other_minima": [{"uncorrected_energy_over_this_in_hse06_ev": 0.69, "unpaired_electrons": 0}], "unpaired_electrons_tried_in_either_method": [0, 2], "starts": {"HSE06": 2, "r²SCAN": 31}, "largest_force_ev_per_angstrom": 0.04, "relaxed_positions_of_atoms_that_moved_over_0.15_angstrom": {"O15": [8.96, 6.97, 9.15], "O19": [9.65, 7.54, 1.12], "O25": [10.3, 5.22, 11.82], "O28": [7.66, 5.01, 7.23], "O33": [11.02, 3.43, 9.62], "O34": [9.99, 6.62, 3.42], "O36": [-0.96, 6.64, 5.67], "O41": [0.74, 4.47, 4.27], "O45": [10.18, 4.05, 2.73], "O46": [8.74, 1.25, 3.88], "O51": [10.11, 9.73, 4.08], "O52": [8.37, 2.76, 8.71], "O57": [1.11, 7.59, 3.96], "O63": [7.29, 8.27, 11.95], "Sr64": [8.06, 4.02, 4.82], "Sr66": [9.98, 5.12, 7.88], "Sr67": [8.7, 9.91, 0.72], "Sr68": [9.12, 2.45, 1.45], "Sr70": [2.93, 4.6, 5.93], "Sr71": [5.64, 6.6, 8.0], "Sr75": [0.13, 8.6, 1.91], "Sr76": [10.63, 7.49, 10.83], "Sr77": [1.28, 4.51, 10.86], "Sr80": [0.06, 9.11, 6.01], "Sr83": [2.51, 9.04, 10.24], "Ti86": [11.22, 6.23, 4.62], "Ti92": [0.75, 3.62, 2.18], "Ti93": [5.92, 8.39, 1.42], "Ti94": [9.88, 5.74, 1.54], "Ti100": [6.93, 3.62, 8.0], "In105": [1.93, 6.71, 8.1]}}]}